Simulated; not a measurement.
{"formula": "K2TiTeS2", "space_group": "Cmcm", "property": "relaxed structure and formation energy", "method": {"name": "r²SCAN+rVV10", "program": "dft", "known_error": "On compounds with a large volume per atom in our tests, it missed measured formation enthalpies by 0.06 eV per atom and volumes by 1.7% on average. Its competing phases and elements may have used any of our builds. Put on one zero, their energies agreed within 0.13 meV per atom in nine of ten, but about one magnetic run in fifty ended in another state."}, "notes": ["A learned potential took the relaxation's first steps, and DFT finished it. No distortion of lower symmetry was looked for, except any that an order of spins or orbitals brings, so the crystal may be unstable against one.", "The values with spin–orbit coupling rest on a further run, with no atom moved. All the others leave it out.", "The hull is built from a list of measured and predicted phases of these elements, in the same method. Most of those were relaxed by a learned potential and then loosely by DFT, which in a few left the potential's cell as it was.", "In our tests the cohesive energies of 22 transition metals missed by 0.4 eV per atom on average, and a compound carries its elements' errors in proportion.", "The formation energy is relative to bcc K, ω-Ti (lower in r²SCAN+rVV10 than its usual form), trigonal Te and orthorhombic S₈.", "Our list of phases has no other structure of this formula, so none was compared.", "Without spin–orbit coupling, a narrow gap in r²SCAN+rVV10 of a compound of Sb, Te, Hg or Tl can be too wide as well as too narrow."], "values": {"formation_energy_eV_per_atom": -1.467, "energy_above_hull_meV_per_atom": 0, "cohesive_energy_eV_per_atom": 4.04, "band_gap_eV": 0.88, "gap_is_direct": true, "least_direct_gap_eV": 0.88, "density_g_per_cm3": 3.12, "volume_Å3_per_atom": 28.22, "magnetic_order": "none", "formation_energy_with_spin_orbit_eV_per_atom": -1.465, "band_gap_with_spin_orbit_eV": 0.85, "least_direct_gap_with_spin_orbit_eV": 0.85, "dimensions_of_bonding": 3, "is_polar": false, "nearest_neighbours_Å": {"Ti–S": 2.38, "Ti–Te": 2.58, "K–S": 3.2}, "neighbours": {"K": "4 S (2 at 3.20 and 2 at 3.30 Å), 4 Te (1 at 3.61, 2 at 3.79 and 1 at 4.07 Å), 3 K (1 at 3.85 and 2 at 3.91 Å) and 2 Ti at 3.93 and 3.99 Å", "Ti": "4 S at 2.38 Å and 1 Te at 2.58 Å [TiS₄Te square pyramid]", "Te": "1 Ti at 2.58 Å and 8 K (2 at 3.61, 4 at 3.79 and 2 at 4.07 Å)", "S": "2 Ti at 2.38 Å (94° apart) and 4 K (2 at 3.20 and 2 at 3.30 Å)"}, "shortest_distances_of_other_pairs_Å": {"Ti–Ti": 3.49}, "lowest_mixture_of_other_formulas": [{"formula": "K2TiS3", "space_group": "C2/c", "share_of_atoms": 0.4, "formation_energy_eV_per_atom": -1.601, "structure_is_from": "the Materials Project"}, {"formula": "K4TiTe4", "space_group": "P4_2/nmc", "share_of_atoms": 0.3, "formation_energy_eV_per_atom": -1.169, "structure_is_by_analogy": true}, {"formula": "KTi2S4", "space_group": "Pmmn", "share_of_atoms": 0.233, "formation_energy_eV_per_atom": -1.655, "structure_is_by_analogy": true}, {"formula": "K2Te2", "space_group": "Pbam", "share_of_atoms": 0.067, "formation_energy_eV_per_atom": -1.014, "structure_is_by_analogy": true}], "energy_above_that_mixture_meV_per_atom": -22}, "structure": {"cell": {"a": 11.417, "b": 9.131, "c": 6.497}, "sites": [["K", "8g", 0.1687, 0.1876, 0.25], ["Ti", "4c", 0, 0.5703, 0.25], ["Te", "4c", 0, 0.8532, 0.25], ["S", "8e", 0.3577, 0, 0]], "relaxed_in": "r²SCAN+rVV10", "before_relaxation": {"source": "a calculated one, made by putting other elements into a structure from the Materials Project or the Crystallography Open Database and relaxing it with the learned potential PET-OMat", "space_group": "Cmcm", "cell": {"a": 11.777, "b": 9.275, "c": 6.543}, "sites": [["K", "8g", 0.1693, 0.1831, 0.25], ["Ti", "4c", 0, 0.569, 0.25], ["Te", "4c", 0, 0.8498, 0.25], ["S", "8e", 0.3612, 0, 0]]}}, "notes_on_the_results": {"notes": ["Through its 1 Te and 4 S, Ti shares edges with 2 Ti. That count leaves out K.", "The relaxed crystal is itself among the listed phases, one from OQMD.", "No lower state came from starting with parallel or opposed spins.", "The band gap is direct, at the zone-boundary point k = (1, 0, 0). Here k is in the reciprocal axes of the conventional cell."]}, "run_times": {"relaxation_and_ground_state": ["The learned potential PET-MAD, first guess at the structure, which DFT may not use (12 atoms): 9 s on 4 vCPUs (Intel Xeon).", "r²SCAN+rVV10 single point, 6 runs (12 atoms): from 6 s (36 k-points, light settings) to 26 s (36 k-points, spin-polarised, light settings) on 4 vCPUs, summing to 95 s.", "r²SCAN+rVV10 relaxation (12 atoms, 75 k-points, 6 steps): 38 s on 4 vCPUs (Intel Xeon Platinum 8259CL).", "r²SCAN+rVV10 single point with band energies, 2 runs (12 atoms, 72 k-points): 9 s (bands at 4 k-points) and 25 s (bands at 86 k-points) on 4 vCPUs.", "r²SCAN+rVV10+SOC single point with band energies (12 atoms, 36 k-points, bands at 10 k-points): 17 s on 4 vCPUs (AMD EPYC 9R45).", "Together these used 13 vCPU-minutes."]}}